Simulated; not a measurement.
{"series": "The antiphase boundary on (1 1 2) in zinc-blende crystals", "what_changes": "the crystal", "about": "These values are gathered from the members' own records, and the series may have further members that aren't given here. A pair of members is compared in the methods that have both. The methods disagree on it if two put it in opposite orders, each by more than any stated margin, and it's otherwise too close to tell if one is within that margin. Signs are counted likewise. A percentage is null where the mean size is within the margin. Agreement between methods doesn't show that they're right.", "quantities": [{"quantity": "the fault's energy, in mJ/m²", "methods_and_checks": ["r²SCAN relaxed a member in the DFT code, with plane waves and PAW, and any other functional is a single point on that structure, scaled to its own volume but for HSE06 and TASK. Boundaries of this sort haven't been checked against measurements."], "members": [{"member": "BN", "note": "The two unlike boundaries charge each other, so that in r²SCAN an electron's potential energy changes by about 4.5 eV from one to the other. So the energy depends on their spacing, and no band edges are given, as the cell's aren't a lone boundary's.", "r2SCAN": 7831.0, "HSE06": 7962.0, "PBEsol": 7387.0, "LDA": 7616.0}, {"member": "BP", "note": "In r²SCAN the cell's two band edges lie on different boundaries, so its narrowing of the gap is only an upper limit for either.", "r2SCAN": 1032.0, "HSE06": 1060.0, "PBEsol": 968.0, "LDA": 999.0}, {"member": "BAs", "note": "In r²SCAN the cell's two band edges lie on different boundaries, so its narrowing of the gap is only an upper limit for either.", "r2SCAN": 746.0, "HSE06": 777.0, "PBEsol": 691.0, "LDA": 726.0}, {"member": "AlN", "note": "The two unlike boundaries charge each other, so that in r²SCAN an electron's potential energy changes by about 2.2 eV from one to the other. So the energy depends on their spacing, and no band edges are given, as the cell's aren't a lone boundary's. This boundary is only metastable. Another start ended as another structure, of lower energy.", "r2SCAN": 6711.0, "HSE06": 6505.0, "PBEsol": 5962.0, "LDA": 6227.0}, {"member": "AlP", "note": "In HSE06 the DFT code warned of gap_may_close. That is a numerical caution on a cell with little or no gap, and not a finding. The two unlike boundaries charge each other, so that in r²SCAN an electron's potential energy changes by about 1.8 eV from one to the other. So the energy depends on their spacing, and no band edges are given, as the cell's aren't a lone boundary's.", "r2SCAN": 1500.0, "HSE06": 1471.0, "PBEsol": 1303.0, "LDA": 1324.0}, {"member": "AlAs", "note": "In HSE06 the DFT code warned of small_band_overlap. That is a numerical caution on a cell with little or no gap, and not a finding. The two unlike boundaries charge each other, so that in r²SCAN an electron's potential energy changes by about 1.3 eV from one to the other. So the energy depends on their spacing, and no band edges are given, as the cell's aren't a lone boundary's.", "r2SCAN": 1252.0, "HSE06": 1215.0, "PBEsol": 1079.0, "LDA": 1119.0}, {"member": "AlSb", "note": "The two unlike boundaries charge each other, so that in r²SCAN an electron's potential energy changes by about 0.5 eV from one to the other. So the energy depends on their spacing, and no band edges are given, as the cell's aren't a lone boundary's.", "r2SCAN": 603.0, "HSE06": 593.0, "PBEsol": 530.0, "LDA": 555.0}, {"member": "SiC", "note": "The two unlike boundaries charge each other, so that in r²SCAN an electron's potential energy changes by about 0.4 eV from one to the other. So the energy depends on their spacing, and no band edges are given, as the cell's aren't a lone boundary's.", "r2SCAN": 2773.0, "HSE06": 2731.0, "PBEsol": 2460.0, "LDA": 2544.0}, {"member": "ZnS", "note": "In HSE06 the DFT code warned of excitonic_instability. That is a numerical caution on a cell with little or no gap, and not a finding. The two unlike boundaries charge each other, so that in r²SCAN an electron's potential energy changes by about 1.0 eV from one to the other. So the energy depends on their spacing, and no band edges are given, as the cell's aren't a lone boundary's.", "r2SCAN": 2569.0, "HSE06": 2680.0, "PBEsol": 2395.0, "LDA": 2498.0}, {"member": "ZnSe", "note": "The two unlike boundaries charge each other, so that in r²SCAN an electron's potential energy changes by about 0.1 eV from one to the other. So the energy depends on their spacing, and no band edges are given, as the cell's aren't a lone boundary's.", "r2SCAN": 1882.0, "HSE06": 1935.0, "PBEsol": 1785.0, "LDA": 1883.0}, {"member": "ZnTe", "note": "In LDA the DFT code warned of uncompensated_moments.", "r2SCAN": 1329.0, "HSE06": 1389.0, "PBEsol": 1263.0, "LDA": 1318.0}, {"member": "GaN", "note": "The two unlike boundaries charge each other, so that in r²SCAN an electron's potential energy changes by about 1.8 eV from one to the other. So the energy depends on their spacing, and no band edges are given, as the cell's aren't a lone boundary's.", "r2SCAN": 4050.0, "HSE06": 4084.0, "PBEsol": 3606.0, "LDA": 3787.0}, {"member": "GaP", "note": "In HSE06 the DFT code warned of gap_may_close. That is a numerical caution on a cell with little or no gap, and not a finding. The two unlike boundaries charge each other, so that in r²SCAN an electron's potential energy changes by about 1.9 eV from one to the other. So the energy depends on their spacing, and no band edges are given, as the cell's aren't a lone boundary's.", "r2SCAN": 874.0, "HSE06": 913.0, "PBEsol": 758.0, "LDA": 761.0}, {"member": "GaAs", "note": "In HSE06 the DFT code warned of gap_may_close. That is a numerical caution on a cell with little or no gap, and not a finding. The two unlike boundaries charge each other, so that in r²SCAN an electron's potential energy changes by about 1.0 eV from one to the other. So the energy depends on their spacing, and no band edges are given, as the cell's aren't a lone boundary's.", "r2SCAN": 692.0, "HSE06": 723.0, "PBEsol": 591.0, "LDA": 608.0}, {"member": "GaSb", "note": "The two unlike boundaries charge each other, so that in r²SCAN an electron's potential energy changes by about 0.2 eV from one to the other. So the energy depends on their spacing, and no band edges are given, as the cell's aren't a lone boundary's.", "r2SCAN": 303.0, "HSE06": 326.0, "PBEsol": 259.0, "LDA": 268.0}, {"member": "InP", "note": "The two unlike boundaries charge each other, so that in r²SCAN an electron's potential energy changes by about 1.5 eV from one to the other. So the energy depends on their spacing, and no band edges are given, as the cell's aren't a lone boundary's.", "r2SCAN": 734.0, "HSE06": 770.0, "PBEsol": 601.0, "LDA": 598.0}, {"member": "InAs", "note": "In HSE06 the DFT code warned of gap_may_close. That is a numerical caution on a cell with little or no gap, and not a finding. The two unlike boundaries charge each other, so that in r²SCAN an electron's potential energy changes by about 1.3 eV from one to the other. So the energy depends on their spacing, and no band edges are given, as the cell's aren't a lone boundary's.", "r2SCAN": 611.0, "HSE06": 620.0, "PBEsol": 501.0, "LDA": 511.0}, {"member": "InSb", "note": "In HSE06 the DFT code warned of gap_may_close. That is a numerical caution on a cell with little or no gap, and not a finding. The two unlike boundaries charge each other, so that in r²SCAN an electron's potential energy changes by about 0.5 eV from one to the other. So the energy depends on their spacing, and no band edges are given, as the cell's aren't a lone boundary's.", "r2SCAN": 325.0, "HSE06": 340.0, "PBEsol": 273.0, "LDA": 282.0}], "agreement": {"margin": 2.0, "all methods": {"on_each_member's_sign": {"agree": 18, "disagree": 0}, "on_each_pair's_order": {"agree": 151, "disagree": 2}}, "HSE06 against r2SCAN": {"on_each_member's_sign": {"agree": 18, "disagree": 0}, "on_each_pair's_order": {"agree": 153, "disagree": 0}, "mean_difference": 15.4, "mean_absolute_difference_as_percent_of_the_mean_size": 2.6, "mean_absolute_difference_in_changes_between_members_as_percent_of_their_mean_size": 3.4}, "PBEsol against r2SCAN": {"on_each_member's_sign": {"agree": 18, "disagree": 0}, "on_each_pair's_order": {"agree": 152, "disagree": 1}, "mean_difference": -189.0, "mean_absolute_difference_as_percent_of_the_mean_size": 9.5, "mean_absolute_difference_in_changes_between_members_as_percent_of_their_mean_size": 8.7}, "LDA against r2SCAN": {"on_each_member's_sign": {"agree": 18, "disagree": 0}, "on_each_pair's_order": {"agree": 151, "disagree": 2}, "mean_difference": -122.0, "mean_absolute_difference_as_percent_of_the_mean_size": 6.1, "mean_absolute_difference_in_changes_between_members_as_percent_of_their_mean_size": 6.0}}}, {"quantity": "the narrowing of the gap in the repeated cell, in eV", "methods_and_checks": ["Repeating the fault confines an edge that it doesn't bind, which lessens a narrowing or makes it negative. A lone fault has no such part. r²SCAN relaxed a member in the DFT code, with plane waves and PAW, and any other functional is a single point on that structure, scaled to its own volume but for HSE06 and TASK. Against 12 measured falls of an exciton's energy at stacking faults, HSE06's narrowing had a median error of 23% (0.03 eV). It was within 15% for six of seven faults in 4H-SiC and 78% too large for the (4,1) fault, and 31 to 52% too small in GaN, ZnO and GaAs. Other boundaries' levels weren't checked. Cells half as long again moved five narrowings by 0.02 eV (14%) on average, and more than doubled 3C-SiC's, which is polar."], "members": [{"member": "BP", "note": "In r²SCAN the cell's two band edges lie on different boundaries, so its narrowing of the gap is only an upper limit for either.", "HSE06": 0.581, "r2SCAN": 0.566, "TASK": 0.555}, {"member": "BAs", "note": "In r²SCAN the cell's two band edges lie on different boundaries, so its narrowing of the gap is only an upper limit for either.", "HSE06": 0.598, "r2SCAN": 0.58, "TASK": 0.628}], "agreement": {"margin": 0.01, "all methods": {"on_each_member's_sign": {"agree": 2, "disagree": 0}, "on_each_pair's_order": {"agree": 1, "disagree": 0}}, "r2SCAN against HSE06": {"on_each_member's_sign": {"agree": 2, "disagree": 0}, "on_each_pair's_order": {"agree": 1, "disagree": 0}, "mean_difference": -0.0165, "mean_absolute_difference_as_percent_of_the_mean_size": 2.8, "mean_absolute_difference_in_changes_between_members_as_percent_of_their_mean_size": 17.6}, "TASK against HSE06": {"on_each_member's_sign": {"agree": 2, "disagree": 0}, "on_each_pair's_order": {"agree": 1, "disagree": 0}, "mean_difference": 0.002, "mean_absolute_difference_as_percent_of_the_mean_size": 4.7, "mean_absolute_difference_in_changes_between_members_as_percent_of_their_mean_size": 329.4}}}]}